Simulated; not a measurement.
{"formula": "Ba2Y2Bi2S", "space_group": "I4/mmm", "property": "relaxed structure and formation energy", "method": {"name": "r²SCAN+rVV10", "program": "our DFT code"}, "notes": ["A learned potential took the relaxation's first steps, and DFT finished it. No distortion of lower symmetry was looked for, except any that an order of spins or orbitals brings, so the crystal may be unstable against one.", "The values with spin–orbit coupling rest on a further run, with no atom moved. All the others leave it out. In our tests on six compounds, our DFT code and VASP differed by 0.01 eV per atom on average in the coupling's effect on the formation energy.", "The hull is built from a list of measured and predicted phases of these elements, in the same method. Most of those were relaxed by a learned potential and then loosely by DFT, which in a few left the potential's cell as it was.", "In our tests the cohesive energies of 22 transition metals missed by 0.4 eV per atom on average, and a compound carries its elements' errors in proportion.", "Without spin–orbit coupling, which lowers free atoms of Tl, Pb, Bi and Po, the cohesive energy is too high.", "The states at the Fermi level are averaged over about 0.1 eV.", "Our list of phases has no other structure of this formula, so none was compared."], "structure": {"cell": {"a": 5.196, "c": 17.837}, "sites": [["Ba", "4e", 0, 0, 0.174], ["Y", "4c", 0, 0.5, 0], ["Bi", "4e", 0, 0, 0.378], ["S", "2a", 0, 0, 0]], "relaxed_in": "r²SCAN+rVV10", "before_relaxation": {"source": "a calculated one from the Alexandria database", "space_group": "I4/mmm", "cell": {"a": 5.247, "c": 18.122}, "sites": [["Ba", "4e", 0, 0, 0.1737], ["Y", "4c", 0, 0.5, 0], ["Bi", "4e", 0, 0, 0.3791], ["S", "2a", 0, 0, 0]]}}, "values": {"formation_energy_eV_per_atom": -1.398, "energy_above_hull_meV_per_atom": 57, "cohesive_energy_eV_per_atom": 4.44, "band_gap_eV": 0.0, "states_at_fermi_level_per_eV_per_atom": 0.82, "unenhanced_sommerfeld_coefficient_mJ_per_K2_per_mol_of_atoms": 1.93, "density_g_per_cm3": 6.22, "volume_Å3_per_atom": 34.4, "magnetic_order": "none", "formation_energy_with_spin_orbit_eV_per_atom": -1.378, "band_gap_with_spin_orbit_eV": 0.0, "states_at_fermi_level_with_spin_orbit_per_eV_per_atom": 0.83, "dimensions_of_bonding": 3, "is_polar": false, "nearest_neighbours_Å": {"Y–S": 2.6, "Ba–S": 3.1, "Y–Bi": 3.39}, "neighbours": {"Ba": "1 S at 3.10 Å and 5 Bi (1 at 3.64 and 4 at 3.79 Å)", "Y": "2 S at 2.60 Å (180° apart), 4 Bi at 3.39 Å and 4 Y at 3.67 Å", "Bi": "4 Y at 3.39 Å and 5 Ba (1 at 3.64 and 4 at 3.79 Å)", "S": "4 Y at 2.60 Å and 2 Ba at 3.10 Å [SY₄Ba₂ octahedron]"}, "lowest_mixture_of_other_formulas": [{"formula": "Ba5Bi3", "space_group": "P6_3/mcm", "share_of_atoms": 0.457, "formation_energy_eV_per_atom": -1.155, "structure_is_from": "the Materials Project"}, {"formula": "Y5Bi3S", "space_group": "P6_3/mcm", "share_of_atoms": 0.257, "formation_energy_eV_per_atom": -1.298, "structure_is_by_analogy": true}, {"formula": "YS", "space_group": "Fm-3m", "share_of_atoms": 0.229, "formation_energy_eV_per_atom": -2.308, "structure_is_from": "the Materials Project"}, {"formula": "YBi", "space_group": "Fm-3m", "share_of_atoms": 0.057, "formation_energy_eV_per_atom": -1.141, "structure_is_from": "the Materials Project"}], "energy_above_that_mixture_meV_per_atom": 57}, "notes_on_the_results": {"notes": ["The formation energy is relative to bcc Ba, hcp Y (ferromagnetic in r²SCAN+rVV10, unlike the real metal; the moments lower that metal by about 40 meV per Y atom), rhombohedral Bi and orthorhombic S₈.", "No lower state came from starting with parallel or opposed spins. The first, coarse run had moments, which died in the relaxation."], "on_the_method": {"known_error": "On compounds with a large volume per atom in our tests, it missed measured formation enthalpies by 0.06 eV per atom and volumes by 1.7% on average. Its competing phases and elements may have used any of our builds. Put on one zero, their energies agreed within 0.13 meV per atom in nine of ten, but about one magnetic run in fifty ended in another state."}}, "run_times": {"relaxation_and_ground_state": ["The learned potential PET-MAD, first guess at the structure, which DFT may not use (7 atoms): 14 s on 4 vCPUs (AMD EPYC).", "Our DFT code, r²SCAN+rVV10 single point, 6 runs (7 atoms): from 9 s (36 k-points, spin-polarised) to 20 s (243 k-points, spin-polarised, light settings) on 4 vCPUs (AMD EPYC), summing to 80 s.", "Our DFT code, r²SCAN+rVV10 single point, 8 runs (spin-polarised, light settings): from 7 s to 12 s (both of those: 7 atoms, 243 k-points) on 16 vCPUs (AMD EPYC), summing to 84 s.", "Our DFT code, r²SCAN+rVV10 relaxation, 2 runs (7 atoms, 147 k-points, spin-polarised, 5 steps): 13 to 16 s each on 16 vCPUs (AMD EPYC).", "Our DFT code, r²SCAN+rVV10 single point with band energies (7 atoms, 243 k-points, bands at 111 k-points): 8 s on 16 vCPUs (AMD EPYC).", "Our DFT code, r²SCAN+rVV10 single point with density of states (7 atoms, 72 k-points, 576-point k-mesh for the density of states): 15 s on 4 vCPUs (AMD EPYC).", "Our DFT code, r²SCAN+rVV10+SOC single point with density of states (7 atoms, 72 k-points, 576-point k-mesh for the density of states): 18 s on 16 vCPUs (AMD EPYC).", "Together these used 44 vCPU-minutes."]}}